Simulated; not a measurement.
{"series": "exchange with a surface group, as the crystal changes (reaction: Ge₂H₆(g) + H* → GeH₃* + GeH₄(g); face: (111); cover of the other sites: H)", "what_changes": "the crystal", "about": "These values are gathered from the members' own records, and the series may have further members that aren't given here. A pair of members is compared in the methods that have both. The methods disagree on it if two put it in opposite orders, each by more than any stated margin, and it's otherwise too close to tell if one is within that margin. Signs are counted likewise. A percentage is null where the mean size is within the margin. Agreement between methods doesn't show that they're right.", "quantities": [{"quantity": "the largest rise on the whole way from the reactants to the products, any desorption included, in eV", "methods_and_checks": ["Plane-wave PAW DFT on slabs in the DFT code, with no zero-point terms. A learned potential proposed the structures, r²SCAN+rVV10 converged them, and any other method is a single point on those. This sort of step hasn't been checked against measurements. Where 17 of our saddles' energies from the gas were set against experiments, mostly for small molecules on silicon and metals, r²SCAN+rVV10 was off by 0.38 eV on average (70% of their mean size), and too low in 16. On the same structures the error was 0.30 eV (55%) in rev-vdW-DF2, 0.28 eV (51%) in RPBE. RPBE has no dispersion term, so can put a state that dispersion binds, as it does a large adsorbed molecule, far too high. The methods' agreement is therefore also counted without it. A value “on a cluster” is a hybrid's on the slab, corrected to the named method on a cluster that is cut from it, and so isn't independent of that hybrid's."], "members": [{"member": "Ge, at a surface Ge atom", "r²SCAN+rVV10": 1.49, "CCSD(T) on a cluster": 1.66, "HSE06-D3(BJ)": 1.55, "rev-vdW-DF2": 1.34, "RPBE": 1.58, "ωB97M-V": 1.65}, {"member": "Si, at a surface Si atom", "note": "Its own record lists a doubt. One of its bonds parts where no saddle was located, so its value may be too low.", "r²SCAN+rVV10": 1.51, "CCSD(T) on a cluster": 1.66, "HSE06-D3(BJ)": 1.55, "rev-vdW-DF2": 1.36, "RPBE": 1.61, "ωB97M-V": 1.62}], "agreement": {"margin": 0.03, "all methods but CCSD(T) on a cluster and RPBE": {"on_each_member's_sign": {"agree": 2, "disagree": 0}, "on_each_pair's_order": {"agree": 0, "disagree": 0, "too_close_to_tell": 1}}, "all methods": {"on_each_member's_sign": {"agree": 2, "disagree": 0}, "on_each_pair's_order": {"agree": 0, "disagree": 0, "too_close_to_tell": 1}}, "HSE06-D3(BJ) against r²SCAN+rVV10": {"on_each_member's_sign": {"agree": 2, "disagree": 0}, "on_each_pair's_order": {"agree": 0, "disagree": 0, "too_close_to_tell": 1}, "mean_difference": 0.05, "mean_absolute_difference_as_percent_of_the_mean_size": 3.3, "mean_absolute_difference_in_changes_between_members_as_percent_of_their_mean_size": null}, "rev-vdW-DF2 against r²SCAN+rVV10": {"on_each_member's_sign": {"agree": 2, "disagree": 0}, "on_each_pair's_order": {"agree": 0, "disagree": 0, "too_close_to_tell": 1}, "mean_difference": -0.15, "mean_absolute_difference_as_percent_of_the_mean_size": 10.0, "mean_absolute_difference_in_changes_between_members_as_percent_of_their_mean_size": null}, "ωB97M-V against r²SCAN+rVV10": {"on_each_member's_sign": {"agree": 2, "disagree": 0}, "on_each_pair's_order": {"agree": 0, "disagree": 0, "too_close_to_tell": 1}, "mean_difference": 0.135, "mean_absolute_difference_as_percent_of_the_mean_size": 9.0, "mean_absolute_difference_in_changes_between_members_as_percent_of_their_mean_size": null}, "CCSD(T) on a cluster against r²SCAN+rVV10": {"on_each_member's_sign": {"agree": 2, "disagree": 0}, "on_each_pair's_order": {"agree": 0, "disagree": 0, "too_close_to_tell": 1}, "mean_difference": 0.16, "mean_absolute_difference_as_percent_of_the_mean_size": 10.7, "mean_absolute_difference_in_changes_between_members_as_percent_of_their_mean_size": null}, "RPBE against r²SCAN+rVV10": {"on_each_member's_sign": {"agree": 2, "disagree": 0}, "on_each_pair's_order": {"agree": 0, "disagree": 0, "too_close_to_tell": 1}, "mean_difference": 0.095, "mean_absolute_difference_as_percent_of_the_mean_size": 6.3, "mean_absolute_difference_in_changes_between_members_as_percent_of_their_mean_size": null}}}, {"quantity": "the adsorption energy, in eV", "methods_and_checks": ["Plane-wave PAW DFT on slabs in the DFT code, with no zero-point terms. A learned potential proposed the structures, r²SCAN+rVV10 converged them, and any other method is a single point on those. This sort of step hasn't been checked against measurements. Where 17 of our saddles' energies from the gas were set against experiments, mostly for small molecules on silicon and metals, r²SCAN+rVV10 was off by 0.38 eV on average (70% of their mean size), and too low in 16. On the same structures the error was 0.30 eV (55%) in rev-vdW-DF2, 0.28 eV (51%) in RPBE. RPBE has no dispersion term, so can put a state that dispersion binds, as it does a large adsorbed molecule, far too high. The methods' agreement is therefore also counted without it. A value “on a cluster” is a hybrid's on the slab, corrected to the named method on a cluster that is cut from it, and so isn't independent of that hybrid's."], "members": [{"member": "Ge, at a surface Ge atom", "r²SCAN+rVV10": -0.21, "CCSD(T) on a cluster": -0.29, "HSE06-D3(BJ)": -0.37, "rev-vdW-DF2": -0.21, "RPBE": 0.18, "ωB97M-V": -0.28}, {"member": "Si, at a surface Si atom", "note": "Its own record lists a doubt.", "r²SCAN+rVV10": -0.2, "CCSD(T) on a cluster": -0.28, "HSE06-D3(BJ)": -0.36, "rev-vdW-DF2": -0.23, "RPBE": 0.14, "ωB97M-V": -0.28}], "agreement": {"margin": 0.03, "all methods but CCSD(T) on a cluster and RPBE": {"on_each_member's_sign": {"agree": 2, "disagree": 0}, "on_each_pair's_order": {"agree": 0, "disagree": 0, "too_close_to_tell": 1}}, "all methods": {"on_each_member's_sign": {"agree": 0, "disagree": 2}, "on_each_pair's_order": {"agree": 0, "disagree": 0, "too_close_to_tell": 1}}, "HSE06-D3(BJ) against r²SCAN+rVV10": {"on_each_member's_sign": {"agree": 2, "disagree": 0}, "on_each_pair's_order": {"agree": 0, "disagree": 0, "too_close_to_tell": 1}, "mean_difference": -0.16, "mean_absolute_difference_as_percent_of_the_mean_size": 78.0, "mean_absolute_difference_in_changes_between_members_as_percent_of_their_mean_size": null}, "rev-vdW-DF2 against r²SCAN+rVV10": {"on_each_member's_sign": {"agree": 2, "disagree": 0}, "on_each_pair's_order": {"agree": 0, "disagree": 0, "too_close_to_tell": 1}, "mean_difference": -0.015, "mean_absolute_difference_as_percent_of_the_mean_size": 7.3, "mean_absolute_difference_in_changes_between_members_as_percent_of_their_mean_size": null}, "ωB97M-V against r²SCAN+rVV10": {"on_each_member's_sign": {"agree": 2, "disagree": 0}, "on_each_pair's_order": {"agree": 0, "disagree": 0, "too_close_to_tell": 1}, "mean_difference": -0.075, "mean_absolute_difference_as_percent_of_the_mean_size": 36.6, "mean_absolute_difference_in_changes_between_members_as_percent_of_their_mean_size": null}, "CCSD(T) on a cluster against r²SCAN+rVV10": {"on_each_member's_sign": {"agree": 2, "disagree": 0}, "on_each_pair's_order": {"agree": 0, "disagree": 0, "too_close_to_tell": 1}, "mean_difference": -0.08, "mean_absolute_difference_as_percent_of_the_mean_size": 39.0, "mean_absolute_difference_in_changes_between_members_as_percent_of_their_mean_size": null}, "RPBE against r²SCAN+rVV10": {"on_each_member's_sign": {"agree": 0, "disagree": 2}, "on_each_pair's_order": {"agree": 0, "disagree": 0, "too_close_to_tell": 1}, "mean_difference": 0.365, "mean_absolute_difference_as_percent_of_the_mean_size": 178.0, "mean_absolute_difference_in_changes_between_members_as_percent_of_their_mean_size": null}}}, {"quantity": "the reaction energy, in eV", "methods_and_checks": ["Plane-wave PAW DFT on slabs in the DFT code, with no zero-point terms. A learned potential proposed the structures, r²SCAN+rVV10 converged them, and any other method is a single point on those. This sort of step hasn't been checked against measurements. Where 17 of our saddles' energies from the gas were set against experiments, mostly for small molecules on silicon and metals, r²SCAN+rVV10 was off by 0.38 eV on average (70% of their mean size), and too low in 16. On the same structures the error was 0.30 eV (55%) in rev-vdW-DF2, 0.28 eV (51%) in RPBE. RPBE has no dispersion term, so can put a state that dispersion binds, as it does a large adsorbed molecule, far too high. The methods' agreement is therefore also counted without it. A value “on a cluster” is a hybrid's on the slab, corrected to the named method on a cluster that is cut from it, and so isn't independent of that hybrid's."], "members": [{"member": "Ge, at a surface Ge atom", "r²SCAN+rVV10": -0.29, "CCSD(T) on a cluster": -0.35, "HSE06-D3(BJ)": -0.4, "rev-vdW-DF2": -0.3, "RPBE": -0.08, "ωB97M-V": -0.32}, {"member": "Si, at a surface Si atom", "note": "Its own record lists a doubt.", "r²SCAN+rVV10": -0.17, "CCSD(T) on a cluster": -0.21, "HSE06-D3(BJ)": -0.29, "rev-vdW-DF2": -0.18, "RPBE": 0.07, "ωB97M-V": -0.2}], "agreement": {"margin": 0.03, "all methods but CCSD(T) on a cluster and RPBE": {"on_each_member's_sign": {"agree": 2, "disagree": 0}, "on_each_pair's_order": {"agree": 1, "disagree": 0}}, "all methods": {"on_each_member's_sign": {"agree": 1, "disagree": 1}, "on_each_pair's_order": {"agree": 1, "disagree": 0}}, "HSE06-D3(BJ) against r²SCAN+rVV10": {"on_each_member's_sign": {"agree": 2, "disagree": 0}, "on_each_pair's_order": {"agree": 1, "disagree": 0}, "mean_difference": -0.115, "mean_absolute_difference_as_percent_of_the_mean_size": 50.0, "mean_absolute_difference_in_changes_between_members_as_percent_of_their_mean_size": 8.3}, "rev-vdW-DF2 against r²SCAN+rVV10": {"on_each_member's_sign": {"agree": 2, "disagree": 0}, "on_each_pair's_order": {"agree": 1, "disagree": 0}, "mean_difference": -0.01, "mean_absolute_difference_as_percent_of_the_mean_size": 4.3, "mean_absolute_difference_in_changes_between_members_as_percent_of_their_mean_size": 0.0}, "ωB97M-V against r²SCAN+rVV10": {"on_each_member's_sign": {"agree": 2, "disagree": 0}, "on_each_pair's_order": {"agree": 1, "disagree": 0}, "mean_difference": -0.03, "mean_absolute_difference_as_percent_of_the_mean_size": 13.0, "mean_absolute_difference_in_changes_between_members_as_percent_of_their_mean_size": 0.0}, "CCSD(T) on a cluster against r²SCAN+rVV10": {"on_each_member's_sign": {"agree": 2, "disagree": 0}, "on_each_pair's_order": {"agree": 1, "disagree": 0}, "mean_difference": -0.05, "mean_absolute_difference_as_percent_of_the_mean_size": 21.7, "mean_absolute_difference_in_changes_between_members_as_percent_of_their_mean_size": 16.7}, "RPBE against r²SCAN+rVV10": {"on_each_member's_sign": {"agree": 1, "disagree": 1}, "on_each_pair's_order": {"agree": 1, "disagree": 0}, "mean_difference": 0.225, "mean_absolute_difference_as_percent_of_the_mean_size": 97.8, "mean_absolute_difference_in_changes_between_members_as_percent_of_their_mean_size": 25.0}}}]}